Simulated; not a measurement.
{"title": "On MgF₂(110), Si(CH₃)₃(NMe₂) hands one NMe₂ to one Mg atom, and leaves with one of the surface's halogen atoms", "sort": "barrier of a ligand exchange", "process": "A model of a step in thermal atomic layer etching. Materials and reagents are varied systematically, so this pair needn't be a known or workable etch.", "equation": "F* + Si(CH₃)₃(NMe₂) → NMe₂* + SiF(CH₃)₃", "notation": "A star marks what is bound to the surface. Each gas is the one written molecule, though some would condense or form dimers, as those of Al and Ga do strongly. NMe₂ is dimethylamide.", "surface": "MgF₂(110). The reacting atom is one of the top Mg atoms, chosen for its low coordination. It starts with 5 F as neighbours, of which no F is terminal. Only paths that hand the ligand to that atom were searched.", "series": [{"series": "On fluorides and fluorinated surfaces, Si(CH₃)₃(NMe₂) hands one NMe₂ to a metal atom, and leaves with one of the surface's halogen atoms", "what_changes": "the surface", "here": "MgF₂(110)"}, {"series": "On the (110) face of a rutile difluoride, Si(CH₃)₃(NMe₂) hands one NMe₂ to a metal atom, and leaves with one of the surface's halogen atoms", "what_changes": "the compound", "here": "MgF₂"}, {"series": "On MgF₂(110), a reagent hands one NMe₂ to one Mg atom, and leaves with one of the surface's halogen atoms", "what_changes": "the reagent", "here": "Si(CH₃)₃(NMe₂)"}, {"series": "On MgF₂(110), Si(CH₃)₃L hands one L to one Mg atom, and leaves with one of the surface's halogen atoms", "what_changes": "the ligand L", "here": "NMe₂"}], "method": {"slab": "The slab was cut from the crystal, at r²SCAN+rVV10's lattice, as a stoichiometric and nonpolar one whose ending the learned potential PET-MAD chose. Both its sides were relaxed in r²SCAN+rVV10 before its lowest atoms were held. For this record DFT relaxed all but the 40 held atoms of the slab's 144 (Mg₄₈F₉₆), in a periodic cell of 13.02 by 13.78 Å at 62° (1.58 nm²) that is 27.5 Å high.", "dft": "Plane-wave PAW DFT, with a cutoff of 570 eV (around which the plane waves fade out), the Γ point alone, Gaussian smearing of 0.02 eV and a dipole correction. Each gas is one molecule in a box, at the same cutoff. Structures were converged on r²SCAN+rVV10's own forces, to 0.03 eV/Å unless a doubt says otherwise, by our optimiser, in which a learned potential only chooses the next point. Each energy is then a single point with a search for lower electronic states, magnetic ones included. The values in HSE06-D3(BJ), rev-vdW-DF2, RPBE and ωB97M-V are such single points on r²SCAN+rVV10's structures, and not those methods' own minima or saddles. RPBE has no dispersion term, so can put a state that dispersion binds, as it does a large adsorbed molecule, far too high.", "search": "Paths were searched with the potential PET-MAD (PET-MAD-S 1.6, learned from r²SCAN without spin), with D3(BJ) added. From 16 choices of reacting atoms it relaxed 209 poses with the bonds half made, tried to climb from 36 of them to saddles, and drove the bonds from 20 other starts, and found 28 paths, repeats included. The choices were of these sorts: Si goes to a bridging F that isn't bonded to that Mg atom; Si goes to a bridging F of the same Mg atom. 3 of the lowest paths were then tried in DFT. The record gives one that runs downhill from the gas if there is one, and otherwise the lowest, preferring those without side reactions. Each saddle has a negative curvature in DFT, and was followed down on both sides. A lower path, or another reaction altogether, may exist. Any barrier between the gas and the path's start wasn't searched for in DFT. Where a path's products lie above its saddle, it was ranked mostly by their energy in the potential. The potential also searched for deeper bound states, from about 30 starts in which the ligand had already passed. By the potential, none was deep enough for its rise to the products to exceed the path's largest.", "zero_point_terms": "They are harmonic, from the vibrations of 6 atoms at and around the reacting bonds, with all the others held. None is given for a value whose free molecule isn't wholly among those atoms.", "warnings": "The optimiser's points go through the program's interface for dynamics, which can warn of a trajectory's energy whenever the search jumps to an unrelated structure. A real change of electronic state at a given structure shows against its single point, and is then listed as a doubt."}, "known_errors": ["This sort missed our check against the temperatures at which chlorosilanes begin to exchange Cl for F on fluoride powders, which tests only an order. Over 14 cases, the path's highest point over the free reagent in r²SCAN+rVV10 put 16 of 22 like pairs (73%) in the measured order, where the mark was 75% and chance gives 50%. No other reagent or sort of surface was tested. Si(CH₃)₄, which doesn't react, lay above SiCl₄ on 5 of the 5 fluorides that have both values, where the mark was 5 of 6. No single step's measured barrier was found.", "A search with twice the effort and another seed led DFT to a highest saddle or a product over 0.1 eV lower in 8 of 28 repeated cases (by up to 1.19 eV), and to another sort of outcome in 3. On bare oxides alone, it found a lower one in 4 of 7. A finer k-mesh changed 14 cases' energies by 0.003 eV on average (0.4% of their mean size), and by at most 0.01.", "Molecules and crystals passed our check of the changes between like cases, against measured or tabulated enthalpies, which include the vibrations that these energies lack. r²SCAN+rVV10's mean errors, with their shares of the enthalpies' mean size, were 0.17 eV (5%) for 19 sublimations of halides, 0.10 eV (9%) for 13 gaseous dimers and adducts, 0.31 eV (33%) for 9 gas reactions that each exchange two to four F for Cl (half of it from InF₃ alone) and 0.33 eV (35%) for 4 reactions that form gaseous acetylacetonates. In the first two groups its values mostly lie above the enthalpies. On r²SCAN+rVV10's structures the four shares were 4, 8, 50 and 52% in HSE06-D3(BJ); 11, 10, 39 and 46% in rev-vdW-DF2; 43, 42, 41 and 53% in RPBE; 4, 5, 35 and 24% in ωB97M-V.", "Energies are electronic ones, extrapolated to no smearing, with no zero-point, thermal or entropy terms and no spin–orbit coupling. They hold for this slab and coverage, and the slab's size wasn't varied for this case."], "reacting_bonds": {"site_and_mechanism": "Si goes to a bridging F that isn't bonded to that Mg atom", "bonds_to_form": ["N158–Mg47", "Si145–F129"], "bonds_to_break": ["Si145–N158"], "bonds_free_to_break_or_stay": ["F129–Mg20", "F129–Mg22"]}, "outcome": "One saddle was found on the path. The step's largest rise is from the path's start to the products apart.", "values": [{"quantity": "barrier", "definition": "The energy of the saddle less that of the path's start.", "eV": {"r²SCAN+rVV10": 1.79, "HSE06-D3(BJ)": 1.82, "rev-vdW-DF2": 1.75, "RPBE": 1.87, "ωB97M-V": 1.82}, "agreement": "The slab's 4 methods with dispersion span 0.07 eV, or 4% of r²SCAN+rVV10's value.", "zero_point_term_to_add_eV": {"r²SCAN+rVV10": -0.02}}, {"quantity": "saddle's energy from the gas", "definition": "The energy of the saddle less that of the reactants apart. It's negative where the saddle lies below the gas's level.", "eV": {"r²SCAN+rVV10": 0.43, "HSE06-D3(BJ)": 0.47, "rev-vdW-DF2": 0.66, "RPBE": 2.13, "ωB97M-V": 0.45}, "agreement": "The slab's 4 methods with dispersion agree on the sign, and span 0.23 eV, or 53% of r²SCAN+rVV10's value. RPBE, without dispersion, has the same sign as r²SCAN+rVV10."}, {"quantity": "reverse barrier", "definition": "The energy of the saddle less that of the path's end.", "eV": {"r²SCAN+rVV10": 0.03, "HSE06-D3(BJ)": 0.06, "rev-vdW-DF2": 0.04, "RPBE": 0.13, "ωB97M-V": 0.04}, "agreement": "The slab's 4 methods with dispersion span 0.03 eV.", "zero_point_term_to_add_eV": {"r²SCAN+rVV10": -0.02}}, {"quantity": "largest rise", "definition": "Each method's own largest rise from one state to a later one, between the reactants and the products, among the states that it calculated. In r²SCAN+rVV10 it's from the path's start to the products apart.", "eV": {"r²SCAN+rVV10": 2.75, "HSE06-D3(BJ)": 2.72, "rev-vdW-DF2": 2.49, "RPBE": 2.13, "ωB97M-V": 2.73}, "agreement": "The slab's 4 methods with dispersion span 0.26 eV, or 9% of r²SCAN+rVV10's value."}, {"quantity": "adsorption energy", "definition": "The energy of the path's start less that of the reactants apart. It's negative where the gas binds, before it reacts. Only places near the reacting sites were searched.", "eV": {"r²SCAN+rVV10": -1.37, "HSE06-D3(BJ)": -1.35, "rev-vdW-DF2": -1.09, "RPBE": 0.27, "ωB97M-V": -1.36}, "agreement": "The slab's 4 methods with dispersion agree on the sign, and span 0.28 eV, or 20% of r²SCAN+rVV10's value. RPBE, without dispersion, has the opposite sign to r²SCAN+rVV10."}, {"quantity": "reaction energy", "definition": "The energy of the products apart less that of the reactants apart. It's negative where the step releases energy. The surface after was relaxed from this path's end, and may not be in its lowest form.", "eV": {"r²SCAN+rVV10": 1.38, "HSE06-D3(BJ)": 1.37, "rev-vdW-DF2": 1.4, "RPBE": 1.72, "ωB97M-V": 1.37}, "agreement": "The slab's 4 methods with dispersion agree on the sign, and span 0.03 eV, or 2% of r²SCAN+rVV10's value. RPBE, without dispersion, has the same sign as r²SCAN+rVV10."}, {"quantity": "reaction energy before anything leaves", "definition": "The energy of the path's end less that of the reactants apart.", "eV": {"r²SCAN+rVV10": 0.39, "HSE06-D3(BJ)": 0.41, "rev-vdW-DF2": 0.63, "RPBE": 2.0, "ωB97M-V": 0.42}, "agreement": "The slab's 4 methods with dispersion agree on the sign, and span 0.24 eV, or 62% of r²SCAN+rVV10's value. RPBE, without dispersion, has the same sign as r²SCAN+rVV10."}, {"quantity": "desorption energy of what leaves", "definition": "The energy of the products apart less that of the path's end. It includes the surface's relaxation afterwards, and no barrier to it was searched for.", "eV": {"r²SCAN+rVV10": 0.99, "HSE06-D3(BJ)": 0.96, "rev-vdW-DF2": 0.78, "RPBE": -0.28, "ωB97M-V": 0.95}, "agreement": "The slab's 4 methods with dispersion agree on the sign, and span 0.21 eV, or 21% of r²SCAN+rVV10's value. RPBE, without dispersion, has the opposite sign to r²SCAN+rVV10."}], "notes": ["No rate is given, since the barrier or the vibrations that were calculated don't support one."], "states": {"about": "All of these are r²SCAN+rVV10's, unless a key names another method. An atom's number is its place in the cell, and a bonded neighbour is any atom within about 1.3 times the sum of the covalent radii, which at a saddle can be a mere contact. Energies count from the surface before the step, with any arriving gas far away. An imaginary wavenumber is from DFT's curvature along a direction that the optimiser's model gave, so its size is a lower limit. A slab's gap and edges are those of the whole thin slab at its k-points, surface states and underside included, so they aren't the material's own. Where a molecule has no bound empty level, its LUMO is a state of its box. The dipole is the whole cell's, and is positive where its positive end is on top.", "in_order": [{"state": "the surface before the step", "is": "a minimum", "lengths_Å": {"F129–Mg20": 1.9, "F129–Mg22": 1.9}, "bonded_neighbours_Å": {"Mg20": "F136 1.90, F129 1.90, F94 2.03, F128 2.03, F127 2.08, F95 2.08", "Mg22": "F129 1.90, F130 1.90, F97 2.03, F96 2.03, F98 2.08, F95 2.08", "Mg47": "F111 1.91, F96 1.96, F128 1.96, F121 1.96, F118 1.96", "F129": "Mg22 1.90, Mg20 1.90"}, "bader_charges_e": {"Mg20": 1.79, "Mg22": 1.79, "Mg47": 1.8, "F129": -0.89}, "gap_eV": {"r²SCAN+rVV10": 6.8, "HSE06-D3(BJ)": 8.13}, "band_edges_from_the_vacuum_eV": {"r²SCAN+rVV10": {"highest_filled": -9.2, "lowest_empty": -2.39}, "HSE06-D3(BJ)": {"highest_filled": -10.34, "lowest_empty": -2.21}}, "dipole_e_Å": 0.0}, {"state": "the arriving gas", "is": "a molecule of SiC₅H₁₅N", "lengths_Å": {"Si145–N158": 1.74}, "bonded_neighbours_Å": {"Si145": "N158 1.74, C154 1.87, C150 1.87, C146 1.88", "N158": "C160 1.45, C159 1.45, Si145 1.74"}, "bader_charges_e": {"Si145": 3.02, "N158": -1.51}, "homo_lumo_gap_eV": {"r²SCAN+rVV10": 4.76, "HSE06-D3(BJ)": 5.12}}, {"state": "the path's start", "is": "a minimum", "energy_eV": -1.37, "lengths_Å": {"N158–Mg47": 2.38, "Si145–F129": 3.79, "Si145–N158": 1.81, "F129–Mg20": 1.91, "F129–Mg22": 1.91}, "bonded_neighbours_Å": {"Mg20": "F136 1.91, F129 1.91, F128 2.01, F94 2.02, F127 2.05, F95 2.06", "Mg22": "F129 1.91, F130 1.92, F96 2.00, F97 2.03, F98 2.05, F95 2.05", "Mg47": "F96 1.98, F128 1.99, F121 1.99, F118 2.00, F111 2.12, N158 2.38", "F129": "Mg20 1.91, Mg22 1.91", "Si145": "N158 1.81, C154 1.85, C150 1.87, C146 1.88", "N158": "C159 1.48, C160 1.49, Si145 1.81, Mg47 2.38"}, "bader_charges_e": {"Mg20": 1.79, "Mg22": 1.79, "Mg47": 1.79, "F129": -0.89, "Si145": 2.98, "N158": -1.51, "sum over the atoms from the gas": 0.05}, "gap_eV": {"r²SCAN+rVV10": 5.1, "HSE06-D3(BJ)": 5.97}, "dipole_e_Å": 0.73, "other_bonds_since_the_reactants": "Mg48–C146 formed"}, {"state": "the saddle", "is": "a saddle", "energy_eV": 0.43, "lengths_Å": {"N158–Mg47": 2.09, "Si145–F129": 1.76, "Si145–N158": 2.75, "F129–Mg20": 2.11, "F129–Mg22": 2.14}, "angles_deg": {"Si145–N158–Mg47": 112, "N158–Si145–F129": 74, "Mg20–F129–Si145": 139, "Mg22–F129–Si145": 123}, "imaginary_wavenumber_per_cm": 76, "bonded_neighbours_Å": {"Mg20": "F136 1.90, F128 1.94, F127 1.98, F95 2.01, F94 2.02, F129 2.11", "Mg22": "F130 1.89, F96 1.97, F98 1.98, F95 1.99, F97 2.02, F129 2.14", "Mg47": "F118 2.01, F121 2.03, F128 2.03, F96 2.04, F111 2.11, N158 2.09", "F129": "Si145 1.76, Mg20 2.11, Mg22 2.14", "Si145": "F129 1.76, C150 1.85, C146 1.86, C154 1.89", "N158": "C159 1.46, C160 1.46, Mg47 2.09"}, "bader_charges_e": {"Mg20": 1.79, "Mg22": 1.79, "Mg47": 1.77, "F129": -0.92, "Si145": 2.98, "N158": -1.24}, "gap_eV": {"r²SCAN+rVV10": 2.7, "HSE06-D3(BJ)": 3.51}, "dipole_e_Å": 0.41, "other_bonds_since_the_reactants": "Mg46–C159 formed"}, {"state": "the path's end", "is": "a minimum", "energy_eV": 0.39, "lengths_Å": {"N158–Mg47": 2.05, "Si145–F129": 1.73, "Si145–N158": 3.28, "F129–Mg20": 2.17, "F129–Mg22": 2.14}, "bonded_neighbours_Å": {"Mg20": "F136 1.89, F128 1.94, F127 1.98, F95 2.00, F94 2.02, F129 2.17", "Mg22": "F130 1.89, F96 1.97, F98 1.97, F95 1.99, F97 2.02, F129 2.14", "Mg47": "F118 2.02, F121 2.02, F128 2.04, F96 2.06, F111 2.11, N158 2.05", "F129": "Si145 1.73, Mg22 2.14, Mg20 2.17", "Si145": "F129 1.73, C150 1.84, C146 1.85, C154 1.87", "N158": "C159 1.44, C160 1.45, Mg47 2.05"}, "bader_charges_e": {"Mg20": 1.79, "Mg22": 1.79, "Mg47": 1.77, "F129": -0.92, "Si145": 3.02, "N158": -1.26}, "gap_eV": {"r²SCAN+rVV10": 2.12, "HSE06-D3(BJ)": 2.95}, "dipole_e_Å": 0.49, "other_bonds_since_the_reactants": "Mg46–C159 formed"}, {"state": "the surface after the step", "is": "a minimum", "lengths_Å": {"N158–Mg47": 2.14}, "bonded_neighbours_Å": {"Mg20": "F136 1.89, F128 1.97, F95 2.06, F127 2.13, F94 2.15, N158 2.26", "Mg22": "F130 1.89, F96 1.94, F98 1.94, F95 1.96, F97 2.00", "Mg47": "F111 2.03, F118 2.03, F96 2.04, F128 2.06, F121 2.08, N158 2.14", "N158": "C160 1.47, C159 1.47, Mg47 2.14, Mg20 2.26"}, "bader_charges_e": {"Mg20": 1.78, "Mg22": 1.79, "Mg47": 1.78, "N158": -1.36}, "gap_eV": {"r²SCAN+rVV10": 3.38, "HSE06-D3(BJ)": 4.25}, "band_edges_from_the_vacuum_eV": {"r²SCAN+rVV10": {"highest_filled": -5.55, "lowest_empty": -2.17}, "HSE06-D3(BJ)": {"highest_filled": -6.23, "lowest_empty": -1.98}}, "dipole_e_Å": 0.23, "other_bonds_since_the_reactants": "Mg20–N158 formed"}, {"state": "the leaving gas", "is": "a molecule of SiC₃H₉F", "lengths_Å": {"Si145–F129": 1.61}, "bonded_neighbours_Å": {"F129": "Si145 1.61", "Si145": "F129 1.61, C150 1.86, C154 1.86, C146 1.86"}, "bader_charges_e": {"F129": -0.88, "Si145": 3.06}, "homo_lumo_gap_eV": {"r²SCAN+rVV10": 7.31, "HSE06-D3(BJ)": 7.63}}]}, "structures": {"about": "Positions in Å of the reacting groups and the atoms that hold them, with the vacuum along +z. The minima and saddles are r²SCAN+rVV10's. The slab is periodic in its plane, so two bonded atoms may be printed a cell apart.", "the path's start": "Mg20 13.00 1.51 13.87; Mg22 13.01 4.56 13.86; Mg46 16.27 0.01 13.70; Mg47 16.23 3.03 14.04; Mg48 16.29 6.06 13.77; F94 10.98 1.52 13.91; F95 12.96 3.03 12.49; F96 15.01 4.57 13.85; F97 10.98 4.55 13.92; F98 12.96 6.09 12.50; F111 16.27 3.03 11.92; F118 17.51 1.50 13.92; F121 17.52 4.53 13.92; F127 12.98 -0.02 12.51; F128 15.01 1.48 13.84; F129 13.01 3.03 15.01; F130 13.03 6.06 15.05; F136 12.99 0.02 15.06; Si145 15.67 4.35 17.38; C146 16.14 5.90 16.45; H147 16.22 6.74 17.14; H148 17.12 5.82 15.96; H149 15.31 6.15 15.78; C150 16.57 4.37 19.02; H151 17.64 4.55 18.92; H152 16.15 5.19 19.62; H153 16.43 3.45 19.59; C154 13.85 4.35 17.74; H155 13.24 4.21 16.85; H156 13.59 3.56 18.46; H157 13.59 5.31 18.18; N158 16.16 2.89 16.42; C159 15.31 1.74 16.79; C160 17.55 2.54 16.82; H161 14.28 1.90 16.48; H162 15.34 1.54 17.87; H163 15.68 0.83 16.30; H164 18.23 3.37 16.64; H165 17.60 2.26 17.88; H166 17.91 1.69 16.24", "the saddle": "Mg20 13.03 1.44 13.75; Mg22 13.02 4.63 13.76; Mg46 16.29 0.03 13.76; Mg47 16.21 2.99 13.99; Mg48 16.29 6.06 13.70; F94 11.01 1.56 13.94; F95 12.94 3.05 12.55; F96 14.99 4.62 13.83; F97 11.01 4.52 13.88; F98 12.99 6.13 12.47; F111 16.26 3.08 11.89; F118 17.54 1.51 13.68; F121 17.49 4.56 13.94; F127 12.91 -0.07 12.47; F128 14.96 1.46 13.55; F129 13.26 3.01 15.13; F130 12.93 6.04 15.02; F136 13.00 0.04 15.02; Si145 13.41 3.24 16.87; C146 14.34 4.79 17.31; H147 13.65 5.57 17.62; H148 15.05 4.59 18.11; H149 14.90 5.17 16.46; C150 13.59 1.71 17.90; H151 14.56 1.64 18.37; H152 12.82 1.74 18.68; H153 13.42 0.81 17.31; C154 11.58 3.67 17.02; H155 11.32 4.56 16.44; H156 10.94 2.84 16.70; H157 11.33 3.88 18.06; N158 15.90 2.46 15.99; C159 16.01 1.02 16.18; C160 16.90 3.06 16.88; H161 15.16 0.49 15.74; H162 16.01 0.72 17.24; H163 16.99 0.61 15.82; H164 16.97 4.14 16.73; H165 16.67 2.89 17.94; H166 17.91 2.65 16.71", "the path's end": "Mg20 13.03 1.44 13.75; Mg22 13.02 4.64 13.76; Mg46 16.30 0.03 13.78; Mg47 16.25 2.99 14.00; Mg48 16.29 6.05 13.71; F94 11.01 1.56 13.95; F95 12.95 3.05 12.57; F96 14.99 4.61 13.87; F97 11.01 4.53 13.87; F98 13.00 6.14 12.47; F111 16.26 3.08 11.89; F118 17.56 1.49 13.63; F121 17.51 4.57 13.91; F127 12.92 -0.07 12.47; F128 14.95 1.47 13.58; F129 13.11 3.06 15.19; F130 12.92 6.05 15.02; F136 12.99 0.03 15.02; Si145 13.03 3.29 16.90; C146 14.12 4.71 17.37; H147 13.53 5.58 17.66; H148 14.78 4.42 18.19; H149 14.75 5.00 16.53; C150 13.33 1.69 17.76; H151 14.35 1.63 18.13; H152 12.64 1.62 18.61; H153 13.14 0.84 17.11; C154 11.23 3.75 17.02; H155 11.02 4.68 16.47; H156 10.58 2.95 16.65; H157 10.95 3.92 18.06; N158 16.05 2.43 15.96; C159 16.12 1.01 16.19; C160 16.96 3.07 16.91; H161 15.26 0.48 15.76; H162 16.08 0.74 17.26; H163 17.09 0.52 15.88; H164 17.00 4.15 16.75; H165 16.64 2.91 17.96; H166 17.99 2.70 16.84"}, "run_times": ["search for a molecule's low forms with the learned potential OrbMol-v2, 2 runs (14 to 22 atoms): 22 to 108 s each on 8 vCPUs (AMD EPYC).", "search for the step's paths with the learned potential PET-MAD and D3(BJ) (166 atoms): 3,561 s on 16 vCPUs (AMD EPYC).", "r²SCAN+rVV10 relaxation, with the learned potential PET-MAD choosing the steps, 10 runs (144 to 166 atoms): 34 to 461 s each on 16 vCPUs (AMD EPYC, Intel Xeon).", "r²SCAN+rVV10 single point, with a search for lower electronic states, 13 runs (144 to 166 atoms): 70 to 254 s each on 16 vCPUs (AMD EPYC, AMD EPYC 9755, Intel Xeon, Intel Xeon 6975P-C).", "r²SCAN+rVV10 relaxation of a molecule in the DFT code, with the learned potential PET-MAD choosing the steps, 3 runs (14 to 22 atoms): 24 to 84 s each on 8 vCPUs (AMD EPYC, Intel Xeon).", "r²SCAN+rVV10 single point of a molecule in the DFT code, with a search for lower electronic states, 5 runs (14 to 22 atoms): 28 to 99 s each on 8 vCPUs (AMD EPYC, Intel Xeon).", "r²SCAN+rVV10 search for saddles and their ends in the DFT code, with the learned potential PET-MAD choosing the steps (166 atoms): 3,557 s on 16 vCPUs (AMD EPYC).", "rev-vdW-DF2 single point of a molecule in the DFT code, with a search for lower electronic states, 4 runs (14 to 22 atoms): 22 to 68 s each on 8 vCPUs (AMD EPYC).", "RPBE single point of a molecule in the DFT code, with a search for lower electronic states, 4 runs (14 to 22 atoms): 15 to 38 s each on 8 vCPUs (AMD EPYC).", "HSE06-D3(BJ) single point of a molecule in the DFT code, with a search for lower electronic states, 2 runs (22 atoms): 17 to 21 s each on one H200.", "ωB97M-V single point of a molecule in the DFT code, with a search for lower electronic states, 3 runs (14 to 22 atoms): 18 to 19 s each on one H200.", "HSE06-D3(BJ) single point of a molecule in the DFT code, with a search for lower electronic states, 2 runs (14 atoms): 38 to 42 s each on 8 vCPUs (AMD EPYC).", "ωB97M-V single point of a molecule in the DFT code, with a search for lower electronic states (14 atoms): 86 s on 8 vCPUs (AMD EPYC).", "rev-vdW-DF2 single point, with a search for lower electronic states, 3 runs (144 to 152 atoms): 40 to 106 s each on 16 vCPUs (AMD EPYC, Intel Xeon, Intel Xeon 6975P-C).", "RPBE single point, with a search for lower electronic states, 3 runs (144 to 152 atoms): 31 to 102 s each on 16 vCPUs (AMD EPYC, Intel Xeon).", "HSE06-D3(BJ) single point, with a search for lower electronic states (144 atoms): 545 s on 16 vCPUs (Intel Xeon).", "ωB97M-V single point, with a search for lower electronic states (144 atoms): 1,637 s on 16 vCPUs (Intel Xeon).", "rev-vdW-DF2 single points on 4 structures in the DFT code, with a search for lower electronic states (166 atoms): 453 s on 16 vCPUs (AMD EPYC 9755).", "RPBE single points on 4 structures in the DFT code, with a search for lower electronic states (166 atoms): 274 s on 16 vCPUs (Intel Xeon).", "HSE06-D3(BJ) single points on 4 structures in the DFT code, with a search for lower electronic states (166 atoms): 71 s on one H100.", "ωB97M-V single points on 4 structures in the DFT code, with a search for lower electronic states (166 atoms): 154 s on one H100.", "r²SCAN+rVV10 force constants by finite differences in the DFT code, 5 runs (144 to 166 atoms): 243 to 1,149 s each on 16 vCPUs (AMD EPYC, AMD EPYC 9755, Intel Xeon, Intel Xeon 6975P-C).", "r²SCAN+rVV10 force constants by finite differences in the DFT code, 2 runs (14 to 22 atoms): 52 to 110 s each on 8 vCPUs (AMD EPYC).", "search for bound states with the learned potential PET-MAD and D3(BJ) (166 atoms): 339 s on 16 vCPUs (Intel Xeon).", "HSE06-D3(BJ) single point, with a search for lower electronic states, 2 runs (144 to 152 atoms): 17 to 19 s each on one H100.", "ωB97M-V single point, with a search for lower electronic states (144 atoms): 32 s on one H200.", "search for low forms with the learned potential PET-MAD and D3(BJ) (152 atoms): 1,454 s on 16 vCPUs (AMD EPYC).", "ωB97M-V single point, with a search for lower electronic states (152 atoms): 40 s on one H100.", "r²SCAN+rVV10 relaxation of a molecule in the DFT code, with the learned potential OrbMol-v2 choosing the steps, 2 runs (14 to 22 atoms): 19 to 61 s each on 16 vCPUs (AMD EPYC).", "a run of the DFT code that needed more memory (14 atoms): 55 s on 8 vCPUs (AMD EPYC)."]}